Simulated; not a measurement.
{"formula": "MnRu6Si5", "space_group": "Cmmm", "property": "surface energy and work function", "of": {"face": "(0 0 1)", "termination": "half a plane of Si, with 3 Ru at 1.43 Å beneath it as cut"}, "method": {"name": "r²SCAN on a slab", "program": "dft", "known_error": "In our r²SCAN tests on four faces of Fe and Ni, work functions were 0.25 to 1.0 eV too low, and Fe's mean surface energy matched measurement; other magnets' are untested."}, "notes": ["The slab was started in the crystal's magnetic order, and no other was tried at the face.", "The surface stress is rough: in our test on one face of a metal, it went from 0.8 to 1.9 N/m with the mesh and the thickness.", "The moments are sizes, for each element's outermost atoms, however deep those lie. Each is within a sphere whose radius is about 0.4 of its atom's shortest bond, so a change in that bond at the face changes the value by that alone.", "The cut leaves half of one plane on each side, and a face that ends in a whole plane can have very different values.", "The cut breaks 46.8 Ru–Si (2.48 to 2.56 Å), 11.7 Ru–Ru (2.80 to 2.88 Å) and 3.9 Mn–Si (2.92 Å) bonds per nm², for the two new faces together.", "The slab is bare and stoichiometric. A learned potential (PET-OMat) chose its cut and starting positions, from which r²SCAN relaxed it. A reconstruction may have been missed, and no other thickness was tried.", "The remaining notes are on the crystal's structure and ground state.", "r²SCAN can give a metal moments that are too large, or that the real one lacks, and can choose the wrong order."], "values": {"surface_energy_J_per_m2": 2.19, "work_function_eV": 4.82, "tensile_surface_stress_averaged_over_directions_N_per_m": 0.2, "outer_atoms_move_out_from_slab_middle_A": {"Si": -0.33}, "moment_within_spheres_of_topmost_atoms_μB": {"Mn": {"least": 2.98, "greatest": 3.36}}, "their_moment_within_spheres_in_the_crystal_μB": {"Mn": 3.55}}, "structure": {"cell": {"a": 4.127, "b": 12.423, "c": 5.845}, "sites": [["Mn", "2a", 0, 0, 0], ["Ru", "4l", 0, 0.5, 0.2602], ["Ru", "8n", 0, 0.17, 0.2533], ["Si", "2d", 0, 0, 0.5], ["Si", "4i", 0, 0.3377, 0], ["Si", "4j", 0, 0.3323, 0.5]], "relaxed_in": "r²SCAN", "starting_structure": "a calculated one from the Alexandria database", "slab": {"atoms": 48, "thickness_A": 11.7, "surface_cell": {"a": 4.13, "b": 12.42, "gamma": 90.0}}}, "ground_state": {"method": "r²SCAN", "program": "dft", "energy_above_hull_meV_per_atom": 5, "magnetic_order": "antiferromagnetic"}, "run_times": {"this_property": ["The learned potential PET-OMat, first guess at the structure, which DFT may not use (24 atoms): 10 s on 4 vCPUs (Intel Xeon).", "The learned potential PET-OMat, screening and relaxations of candidate slabs, 5 runs: from 11 s (at most 96 atoms) to 3.1 min (at most 96 atoms, 9 faces) on 16 vCPUs (AMD EPYC), summing to 6.4 min.", "r²SCAN relaxation in a fixed cell, 3 runs (spin-polarised, cell with vacuum, 5 steps): from 87 s (48 atoms, 36 k-points) to 6.7 min (120 atoms, 12 k-points) on 16 vCPUs (Intel Xeon), summing to 11 min.", "r²SCAN single point, 3 runs (spin-polarised, cell with vacuum): from 44 s (48 atoms, 70 k-points) to 3.5 min (120 atoms, 25 k-points) on 16 vCPUs, summing to 7.2 min.", "r²SCAN single point (24 atoms, 770 k-points, spin-polarised): 7 s on one H100 GPU.", "r²SCAN single point, 2 runs (24 atoms, spin-polarised): 1.8 min (840 k-points) and 4.2 min (800 k-points) on 16 vCPUs (AMD EPYC).", "Together these used 8.1 vCPU-hours and 7 s of an H100.", "These runs were for 3 cuts of its faces together."]}}